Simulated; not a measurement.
{"formula": "KMnRuO6", "space_group": "P312", "property": "refractive index and optical absorption", "method": {"name": "r²SCAN by independent particles, moved to HSE06's gap, without excitons, local fields, phonons or spin–orbit coupling", "program": "dft", "known_error": "We have no test on magnets, and in our tests on 54 other crystals with direct gaps over 1.2 eV, it missed the refractive index measured below the gap by 3% on average."}, "notes": ["The onsets share the error of HSE06's gap. In our tests on 44 magnetic insulators of 3d metals, HSE06 missed the measured gap, mostly an edge of absorption, by 0.7 eV on average, and was usually too wide.", "The remaining notes are on the crystal's structure and ground state.", "r²SCAN can choose the wrong magnetic order, or give one to a crystal that really has none."], "caution": "Some of these results are doubtful; see the notes after them.", "structure": {"cell": {"a": 5.042, "c": 5.874}, "sites": [["K", "1a", 0, 0, 0], ["Mn", "1d", "1/3", "2/3", 0.5], ["Ru", "1f", "2/3", "1/3", 0.5], ["O", "6l", 0.3984, -0.0024, 0.6808]], "relaxed_in": "r²SCAN", "starting_structure": "a calculated one from the Alexandria database"}, "values": {"refractive_index_at_long_wavelengths": 2.64, "electronic_permittivity": 6.98, "refractive_index_at_589_nm": 3.75, "refractive_index_at_589_nm_by_polarisation": {"across c": 4.25, "along c": 2.47}, "birefringence_at_long_wavelengths": 0.636, "birefringence_at_589_nm": 2.195, "abbe_number": null, "onset_of_direct_absorption_at_1_per_μm_eV": 1.81, "onset_above_band_gap_eV": 0.03, "onset_of_direct_absorption_at_10_per_μm_eV": 2.09, "direct_absorption_at_589_nm_per_μm": 11, "efficiency_of_an_ideal_solar_cell_0.5_μm_thick_by_direct_absorption_percent": 26.2}, "ground_state": {"method": "r²SCAN", "program": "dft", "energy_above_hull_meV_per_atom": 97, "magnetic_order": "antiferromagnetic", "kind_of_order_is_decided_in_this_method": false}, "notes_on_the_results": {"notes": ["Every transition is moved up by 1.17 eV, which makes the least direct gap 1.81 eV, as in HSE06. The band gap in HSE06 is 1.78 eV, and without phonons nothing is absorbed between the two.", "The transition across r²SCAN's least direct gap is forbidden or nearly so: its Kane energy 2|p|²/m is under 0.01 eV. No transition at that point up to 3.0 eV higher has a mean Kane energy of 1 eV.", "Some polarisation reaches 1 per μm at 1.81 eV, and at 1.92 eV all of them do, a spread of 0.12 eV. By axis, it is first reached at 1.81 eV across c and 1.91 eV along c.", "Up to 9 eV, the mean ε₂, smoothed by 0.1 eV, has 6 peaks, of which the lowest in energy and the most prominent are 9.0 at 2.3 eV, 6.1 at 4.2 eV, 4.4 at 5.4 eV and 7.6 at 7.8 eV.", "Light of 589 nm lies above the direct gap, so the index there is the real part of a complex one, which we haven't tested and which can change fast with the wavelength. The mean index doesn't rise from 656 nm to 486, where it is 3.40 and 2.92, so it has no Abbe number.", "Sunlight (AM1.5G) offers 20.2 mA/cm² above the band gap of 1.78 eV, of which a film 500 nm thick on a mirror, with no reflection at its front, absorbs 19.2. With only the radiative loss of a perfect absorber with that gap, a film's efficiency would be 26.2%. That is as uncertain as the absorption near the edge.", "The shift exceeds the gap that it corrects, so the strength of the absorption near the edge is uncertain. Where that absorption is strong, the index is uncertain too, even at long wavelengths. In a magnet one shift for all transitions is crude, and those within an ion's own shell, which colour many such crystals, are missing. Its magnetic order, with its orbitals, has less symmetry than the given structure, and so adds to any difference between polarisations. Domains, or warmth, would average that part out.", "The order of its spins splits polarisations that the given structure makes alike, so the spread of the onsets is unsure, and the birefringence may owe something to that order.", "The remaining notes are on the crystal's structure and ground state.", "The magnetic order is undecided, since the states that were compared may fill their orbitals differently.", "In its magnetic order, a distortion shifts atoms by up to 0.06 Å, which is averaged out in the structure that is given.", "Without a U, the gap in r²SCAN of a compound with moments on an open d shell can be several times too narrow.", "The ground state leaves out spin–orbit coupling, which is strong on Ru, and can change or remove the moments, and with them the order and any gap."]}, "run_times": {"this_property": ["HSE06 single point with band energies (36 atoms, 16 k-points, bands at 7 k-points, spin-polarised): 4.8 min on 16 vCPUs (Intel Xeon).", "r²SCAN single point with independent-particle optics (36 atoms, 128 k-points, 302 bands, k·p interpolation between the k-points, spin-polarised): 2.8 min on 16 vCPUs (AMD EPYC).", "r²SCAN single point with independent-particle optics (36 atoms, 128 k-points, 1 k-point for the optics, 87 empty bands, spin-polarised): 2.7 min on 16 vCPUs (AMD EPYC).", "Together these used 2.7 vCPU-hours."]}}